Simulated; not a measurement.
{"material": "amorphous SiO₂/largely crystalline HfO₂ with an oxide layer of 75% Ho and 25% Nb", "family": "dipole layers between amorphous silica and largely crystalline hafnia", "design": {"dopant": "Nb", "codopant": "Ho", "share": 75}, "added_cations_1e14_per_cm2": {"Ho": 5.44, "Nb": 1.81}, "method": "Learned potentials made this structure. NEP89 quenched the two films, and PET-MAD relaxed them, and then, with every mass set to 25 u, melted the middle of the stack at 5000 K, held it at 3200 K for 4.5 ps, cooled it to 1400 K in 9 ps and then to 100 K, and relaxed it. r²SCAN in our DFT code at 500 eV (PAW, Γ point, dipole correction) then relaxed it for up to 12 steps, towards 0.12 eV/Å. Atoms tagged 0 stayed where the potentials put them, and those tagged 2 moved as one body. The undoped stacks' and crystalline oxides' values were calculated beforehand in our DFT code, with the same PAW files. A threshold shift is the vacuum step of a blank, which is the same stack with a layer of HfO₂, less this stack's. The learned potential is poor for open 4f shells, so it melted Y in place of Ho, and only the DFT relaxation tells the two apart. There Ho is trivalent, with its 4f electrons held in the core, so their levels are left out of the gap.", "check_against_measurements": "This method missed its check: for six elements, differences between mean shifts were 0.32 V off, where 0.25 was allowed and predicting no change gives 0.44. That supports a large change's direction, and not its size. The other quantities are unchecked. No measured shift was compared for Ho. No measured shift was compared for Nb.", "limits": "There is no silicon channel, gate metal or fixed charge, and the layer was put at the interface by hand. The potentials have no explicit long-range electrostatics. PET-MAD's energies favour large dipoles more than r²SCAN's do, so it probably exaggerates differences between layers. The slab's free faces can set its gap. The melt's height is fixed by an assumed volume for each oxide, which the added thickness mostly repeats.", "note": "This is one small glass. Its step scatters from glass to glass by 0.6 to 1.2 V, depending on the layer, so only the mean of many is a prediction. A state's shares are as our DFT code divides it among the atoms, and another division would give other shares.", "caution": "Some of these results are doubtful; see the notes after them.", "zero_of_the_shifts": "The blank only adds HfO₂ to HfO₂, which should shift nothing, yet its vacuum step lies 0.26 ± 0.05 V from that of the stack with no layer, for an unknown cause. So the zero of these shifts is unsure by about that much, and those from the blank were mostly more negative than the measured ones.", "threshold_shift_of_all_cells_V": {"mean": -0.393, "standard_error": 0.077, "cells": 127, "mean_from_the_stack_with_no_layer": -0.137}, "r2SCAN": {"vacuum_step_hafnia_less_silica_eV": -1.188, "slab_gap_eV": 3.71, "highest_filled_state_shares": {"Si": 0.0, "O": 0.96, "Hf": 0.04, "Nb": 0.0, "Ho": 0.0}, "lowest_empty_state_shares": {"Si": 0.0, "O": 0.37, "Hf": 0.12, "Nb": 0.48, "Ho": 0.03}, "threshold_shift_V": -0.665, "largest_force_left_eV_per_angstrom": 0.061, "dopants": {"Ho": {"effective_coordination_number": 5.19, "oxygen_bond_angstrom": 2.223, "share_of_its_oxygens_on_Si": 0.41, "share_of_its_oxygens_on_Hf": 0.52}, "Nb": {"effective_coordination_number": 4.29, "oxygen_bond_angstrom": 1.871, "share_of_its_oxygens_on_Si": 0.22, "share_of_its_oxygens_on_Hf": 0.33}}, "Si_O_Si_bridges": 42, "oxygens_on_one_Si": 12, "O_O_bonds": 0}, "structure_from_the_learned_potentials": {"cell_angstrom": [10.5, 10.5, 29.0], "elements": "Si Si Si O O O O O Si O O O O O O O O O Si O Si O O O Si O O O O O Si O Si O O Si Si O Si Si Si O O O Si O O O Si O O Si O Si Si O O O O O O O O Si O O O Si Si O Si Si Hf O O Hf Hf O Hf O O O O O O Hf O Hf O Hf Hf O O Hf Hf O O O O Hf O O Hf O O O O Hf Hf Hf O Hf O O O O O Hf O O O O O Hf O Hf Hf O Hf O O O Hf O Hf O O O O O Hf O O O Nb O O O O O Ho Ho O Ho Ho O O O O Nb O Ho Ho O O O", "tags": "1010001100100101101101001010101101011000111101100110110100011001010110001221222122211212222212121222111211211122111121211121212211112222212111211111111111111111111111", "positions_angstrom": [[6.436, 0.12, 11.404], [5.356, 6.507, 5.767], [5.462, 1.742, 9.108], [4.18, 5.397, 5.606], [1.628, 4.806, 5.534], [1.114, 8.47, 7.701], [4.807, 2.736, 10.2], [3.966, 5.144, 10.216], [8.049, 5.33, 5.978], [6.78, 2.412, 8.431], [1.177, 3.119, 13.851], [6.089, 2.103, 5.915], [2.906, 4.525, 7.83], [5.107, 5.317, 14.835], [0.042, 10.028, 5.902], [0.439, 4.153, 11.679], [4.414, 7.168, 12.299], [6.75, 5.894, 5.173], [2.903, 5.598, 9.056], [6.019, 1.284, 12.44], [1.043, 8.726, 6.108], [5.857, 0.414, 9.927], [2.514, 9.02, 5.549], [9.442, 9.755, 8.235], [0.688, 1.76, 9.403], [4.476, 9.098, 7.453], [5.873, 9.225, 11.948], [7.927, 3.803, 6.487], [5.459, 4.299, 12.305], [8.487, 1.21, 6.684], [0.396, 4.559, 10.101], [1.804, 1.15, 10.382], [0.017, 8.71, 8.858], [0.962, 3.345, 9.252], [3.513, 2.834, 5.893], [4.339, 3.91, 11.183], [9.225, 1.027, 11.548], [0.571, 7.324, 5.448], [4.574, 1.642, 6.266], [4.758, 7.742, 8.287], [5.787, 4.152, 13.891], [9.718, 1.612, 10.138], [8.041, 10.459, 11.31], [5.217, 2.754, 14.45], [0.358, 5.767, 5.887], [8.819, 2.122, 12.617], [0.737, 9.085, 10.232], [5.62, 6.753, 7.349], [9.351, 6.058, 8.413], [1.483, 5.749, 9.847], [9.38, 4.975, 9.639], [4.083, 9.208, 5.872], [5.407, 7.879, 9.759], [1.709, 4.207, 12.713], [9.804, 0.37, 7.106], [9.586, 7.437, 9.186], [4.896, 7.964, 5.148], [0.142, 5.61, 7.508], [4.504, 1.344, 7.871], [1.887, 9.059, 12.638], [2.01, 5.644, 13.24], [0.369, 1.413, 7.811], [4.37, 0.25, 5.448], [5.574, 7.729, 11.382], [9.456, 5.36, 5.152], [9.855, 8.125, 12.268], [3.315, 7.041, 8.453], [0.515, 9.14, 11.821], [5.36, 1.176, 13.947], [8.207, 6.273, 7.299], [3.06, 4.377, 6.207], [7.349, 2.369, 6.895], [6.222, 7.702, 18.61], [9.803, 5.192, 23.796], [6.306, 7.998, 23.852], [8.001, 10.383, 19.741], [1.057, 9.15, 23.421], [9.805, 10.441, 23.797], [8.054, 3.899, 23.425], [9.844, 2.777, 16.157], [1.055, 7.68, 22.03], [1.053, 5.155, 21.838], [2.804, 5.192, 23.792], [9.782, 3.997, 19.762], [1.1, 3.132, 18.3], [2.805, 1.316, 22.322], [0.657, 6.045, 18.114], [8.057, 9.148, 23.425], [6.302, 2.749, 23.852], [6.304, 1.312, 22.327], [1.054, 3.9, 23.42], [8.052, 2.428, 22.039], [5.335, 5.902, 17.686], [2.806, 6.566, 22.322], [7.966, 4.968, 19.7], [4.563, 10.405, 21.839], [6.331, 9.148, 20.009], [2.806, 8.002, 23.847], [4.56, 5.156, 21.84], [4.555, 3.899, 23.422], [2.814, 6.29, 20.222], [4.262, 8.472, 18.703], [9.658, 2.498, 18.377], [8.056, 7.679, 22.036], [2.983, 2.959, 16.326], [8.068, 6.282, 17.983], [8.054, 5.152, 21.842], [3.925, 4.733, 16.475], [9.773, 7.398, 18.484], [2.956, 2.184, 18.524], [4.557, 7.68, 22.034], [9.803, 1.313, 22.325], [6.378, 8.167, 16.671], [7.915, 3.539, 18.111], [1.133, 0.578, 14.797], [6.279, 6.326, 20.146], [8.054, 10.403, 21.842], [6.3, 2.336, 18.576], [6.304, 5.19, 23.799], [9.564, 1.181, 19.945], [2.908, 6.258, 15.855], [4.687, 3.417, 18.097], [1.053, 10.405, 21.838], [1.232, 2.276, 15.794], [9.808, 8.001, 23.848], [4.554, 10.185, 19.738], [4.558, 9.15, 23.423], [1.053, 2.428, 22.031], [1.314, 4.814, 19.638], [4.714, 0.924, 18.162], [6.34, 1.114, 20.183], [9.572, 6.577, 20.217], [6.306, 6.563, 22.326], [4.555, 2.43, 22.033], [9.804, 6.564, 22.324], [6.305, 10.44, 23.801], [2.806, 10.442, 23.791], [2.278, 8.678, 15.769], [2.803, 2.752, 23.846], [6.281, 3.803, 20.005], [4.484, 4.959, 19.676], [2.929, 0.886, 20.066], [9.805, 2.751, 23.85], [8.302, 8.854, 18.484], [8.434, 7.063, 12.842], [7.81, 0.948, 17.925], [2.966, 3.554, 20.072], [3.882, 0.598, 13.763], [6.996, 6.888, 11.624], [7.76, 7.596, 14.46], [9.273, 3.534, 13.997], [2.555, 7.314, 17.754], [9.702, 9.284, 15.879], [6.929, 6.17, 15.957], [2.98, 7.408, 13.855], [2.999, 3.396, 12.037], [10.467, 0.149, 12.204], [9.323, 5.574, 13.255], [6.381, 0.449, 14.942], [0.928, 9.77, 16.307], [1.392, 0.874, 17.356], [2.162, 0.939, 12.589], [7.614, 9.84, 16.198], [0.789, 8.722, 18.039], [7.309, 4.374, 14.413], [2.952, 5.144, 18.184]]}, "structure_after_r2SCAN": {"cell_angstrom": [10.5, 10.5, 29.0], "elements": "Si Si Si O O O O O Si O O O O O O O O O Si O Si O O O Si O O O O O Si O Si O O Si Si O Si Si Si O O O Si O O O Si O O Si O Si Si O O O O O O O O Si O O O Si Si O Si Si Hf O O Hf Hf O Hf O O O O O O Hf O Hf O Hf Hf O O Hf Hf O O O O Hf O O Hf O O O O Hf Hf Hf O Hf O O O O O Hf O O O O O Hf O Hf Hf O Hf O O O Hf O Hf O O O O O Hf O O O Nb O O O O O Ho Ho O Ho Ho O O O O Nb O Ho Ho O O O", "tags": "1010001100100101101101001010101101011000111101100110110100011001010110001221222122211212222212121222111211211122111121211121212211112222212111211111111111111111111111", "positions_angstrom": [[6.477, 0.147, 11.352], [5.356, 6.507, 5.767], [5.458, 1.74, 9.098], [4.18, 5.397, 5.606], [1.628, 4.806, 5.534], [1.114, 8.47, 7.701], [4.75, 2.717, 10.166], [3.944, 5.16, 10.179], [8.049, 5.33, 5.978], [6.78, 2.412, 8.431], [1.098, 3.381, 13.837], [6.089, 2.103, 5.915], [2.906, 4.525, 7.83], [5.037, 5.422, 14.652], [0.042, 10.028, 5.902], [0.405, 4.138, 11.6], [4.491, 7.209, 12.268], [6.75, 5.894, 5.173], [2.88, 5.608, 9.036], [6.053, 1.346, 12.337], [1.043, 8.726, 6.108], [5.86, 0.401, 9.887], [2.514, 9.02, 5.549], [9.442, 9.755, 8.235], [0.706, 1.796, 9.373], [4.476, 9.098, 7.453], [5.966, 9.248, 11.929], [7.927, 3.803, 6.487], [5.466, 4.333, 12.171], [8.487, 1.21, 6.684], [0.382, 4.561, 10.033], [1.825, 1.202, 10.35], [0.017, 8.71, 8.858], [0.983, 3.374, 9.179], [3.513, 2.834, 5.893], [4.302, 3.916, 11.121], [9.229, 1.11, 11.501], [0.571, 7.324, 5.448], [4.574, 1.642, 6.266], [4.758, 7.742, 8.287], [5.78, 4.269, 13.75], [9.731, 1.696, 10.099], [8.082, 10.51, 11.24], [5.286, 2.862, 14.355], [0.358, 5.767, 5.887], [8.778, 2.19, 12.56], [0.748, 9.136, 10.202], [5.62, 6.753, 7.349], [9.351, 6.058, 8.413], [1.458, 5.767, 9.818], [9.354, 4.955, 9.608], [4.083, 9.208, 5.872], [5.436, 7.896, 9.739], [1.668, 4.334, 12.619], [9.804, 0.37, 7.106], [9.599, 7.431, 9.2], [4.896, 7.964, 5.148], [0.142, 5.61, 7.508], [4.504, 1.344, 7.871], [1.938, 9.217, 12.566], [2.0, 5.818, 12.953], [0.369, 1.413, 7.811], [4.37, 0.25, 5.448], [5.652, 7.758, 11.352], [9.456, 5.36, 5.152], [9.915, 8.25, 12.287], [3.315, 7.041, 8.453], [0.548, 9.263, 11.782], [5.38, 1.284, 13.836], [8.207, 6.273, 7.299], [3.06, 4.377, 6.207], [7.349, 2.369, 6.895], [6.015, 7.892, 18.332], [9.622, 5.39, 23.503], [6.126, 8.197, 23.559], [7.84, 10.572, 19.458], [0.876, 9.348, 23.128], [9.624, 10.64, 23.504], [7.873, 4.098, 23.132], [9.665, 2.857, 15.956], [0.874, 7.878, 21.737], [0.873, 5.354, 21.545], [2.623, 5.39, 23.499], [9.615, 4.194, 19.472], [0.923, 3.274, 17.964], [2.624, 1.514, 22.029], [0.49, 6.2, 17.822], [7.876, 9.347, 23.132], [6.121, 2.948, 23.56], [6.123, 1.511, 22.034], [0.874, 4.098, 23.127], [7.872, 2.627, 21.746], [5.151, 6.084, 17.449], [2.625, 6.764, 22.029], [7.797, 5.172, 19.418], [4.383, 10.604, 21.546], [6.174, 9.344, 19.7], [2.625, 8.2, 23.554], [4.38, 5.354, 21.547], [4.375, 4.098, 23.129], [2.638, 6.48, 19.908], [4.083, 8.644, 18.44], [9.445, 2.685, 18.116], [7.875, 7.877, 21.743], [2.895, 3.094, 16.089], [7.924, 6.472, 17.71], [7.873, 5.351, 21.549], [3.793, 4.871, 16.233], [9.649, 7.589, 18.194], [2.812, 2.343, 18.281], [4.377, 7.878, 21.741], [9.622, 1.512, 22.032], [6.232, 8.326, 16.403], [7.726, 3.759, 17.817], [1.131, 0.774, 14.634], [6.109, 6.516, 19.863], [7.874, 10.602, 21.549], [6.143, 2.519, 18.297], [6.124, 5.388, 23.506], [9.391, 1.377, 19.69], [2.745, 6.367, 15.603], [4.533, 3.6, 17.863], [0.873, 10.603, 21.545], [1.11, 2.441, 15.693], [9.627, 8.2, 23.555], [4.387, 10.363, 19.463], [4.378, 9.348, 23.13], [0.872, 2.627, 21.738], [1.146, 4.97, 19.349], [4.553, 1.101, 17.902], [6.175, 1.302, 19.9], [9.399, 6.798, 19.923], [6.126, 6.762, 22.033], [4.375, 2.629, 21.74], [9.624, 6.763, 22.031], [6.125, 10.638, 23.508], [2.626, 10.641, 23.498], [2.291, 8.825, 15.577], [2.622, 2.95, 23.553], [6.128, 3.982, 19.738], [4.318, 5.13, 19.411], [2.769, 1.054, 19.809], [9.625, 2.95, 23.556], [8.19, 9.061, 18.182], [8.506, 7.15, 12.799], [7.677, 1.139, 17.664], [2.773, 3.728, 19.816], [3.901, 0.73, 13.651], [7.072, 6.918, 11.584], [7.824, 7.716, 14.404], [9.219, 3.659, 13.876], [2.427, 7.428, 17.518], [9.715, 9.441, 15.65], [6.81, 6.324, 15.774], [2.962, 7.52, 13.692], [2.966, 3.453, 12.022], [10.486, 0.263, 12.157], [9.448, 5.694, 13.195], [6.388, 0.555, 14.824], [0.938, 9.914, 16.098], [1.394, 0.988, 17.179], [2.169, 1.065, 12.539], [7.618, 9.904, 15.995], [0.727, 8.863, 17.816], [7.293, 4.603, 14.223], [2.768, 5.268, 17.914]]}, "notes_on_the_results": {"known_limit": "Where our DFT code holds a lanthanide's 4f shell in the core, it uses pslibrary's PAW files with an added f projector. That projector was set by agreement with VASP, so a repeat in VASP isn't wholly independent. "}, "run_times": ["melt and quench of 2 cells with the learned potential PET-MAD, 64 runs (166 atoms): 2,017 to 4,886 s each on 4 vCPUs (AMD EPYC, Intel Xeon).", "r²SCAN relaxation in our DFT code, 128 runs (166 atoms): 128 to 1,450 s each on 16 vCPUs (AMD EPYC, Intel Xeon).", "HSE06 single point in our DFT code, 4 runs (166 atoms): 413 to 630 s each on 16 vCPUs (AMD EPYC)."]}